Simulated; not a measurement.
{"defect": "a dangling bond on N, backed by two Si", "passivant": "H", "place": "0.9 Å into the amorphous Si₃N₄ from interface 2, Si₃N₄ under SiO₂", "stack": "SiO₂ on Si₃N₄ (model 2)", "series": ["H on the dangling bonds in a stack of SiO₂ on Si₃N₄ (model 2)"], "model": "The clean cell has 264 atoms and is 11.3 × 11.3 Å in the plane. It repeats 14 Å of amorphous Si₃N₄ and 12 Å of amorphous SiO₂, with no vacuum. The two glasses are one small, fully bonded network, of about 2.8 g/cm³ in the nitride and 2.3 in the oxide. 11% of the nitride's atoms are H, which its band edges and permittivity leave out. The cell is one of 48 networks that were annealed by switching bonds under a model of springs, with 17 H atoms on chosen sorts of site. The learned potential PET-MAD relaxed the lowest, and r²SCAN chose among eight for a low energy, a clean gap and a usual density. The cell was aged until 47 anneals and pushes with PET-MAD proposed nothing that r²SCAN put 0.01 eV lower. r²SCAN then relaxed its atoms and its period. A real interface has many local structures, and this is only one.", "method": "Plane-wave PAW DFT in our DFT code, with waves that fade out about a cutoff of 510 eV and end at 561, the one k-point (¼, ¼, ¼) and 0.01 eV of Gaussian smearing. The meta-GGA r²SCAN and the screened hybrid HSE06 each relaxed all the atoms, at a fixed lattice. The learned potential PET-MAD, which knows no charge, relaxed 11 starts of the bare defect and 14 with the passivant, and proposed their forms. Rough neutral single points, and then the relaxed states' orbitals, suggested which charges could be stable with the Fermi level between about -1.6 and 4.9 eV on HSE06's scale below. No charge past ±4 was tried, nor past ±2 in a cell that differs from the clean one only by an O atom or an added H. r²SCAN relaxed the likeliest forms, and any that were built by rule, with the charge +3, +2, +1, 0 or −1 when bare and 0 with the passivant. In each charge that the passivated one held, it also relaxed any new form among the lowest two that another learned potential found from those forms and 32 or more distortions. HSE06 relaxed the lowest of them, and further starts. Each charge's lowest state was then solved again with a free spin and a search for lower electronic states. A charge counts only if it stays at the defect, and its periodic images are removed by this study's own solution of Komsa and Pasquarello's model for layered dielectrics. The single points are only of the charges that HSE06 holds. So small a cell can't show a shallow level. A layer's band edges are calculated apart, in the same functional on a k-mesh, and lined up by the potential at its inner atoms. They are the bulk material's, and lack a thin layer's confinement, though a monolayer's are those of the lone sheet. A crystal's have r²SCAN's shift from spin–orbit coupling, which nothing else has, and a glass's lie in the tails of its bands. No energy has vibrations or temperature.", "known_errors": "Against 10 measured activation energies of H₂'s reaction with dangling bonds and of the H's loss, with zero-point terms, HSE06 was 0.35 eV off on average (16% of their size). That missed our marks, but beat predicting no change between like cases. The others' mean misses were: HISS 0.36 eV (17%), r²SCAN 0.39 eV (18%). At the Si and Ge of a channel, its barriers counted from H₂ in the gas were on average 0.33 eV too low (21%), and its energies to free an H atom 0.48 eV too high (18%). Some of the measured barriers count from H₂ dissolved in the oxide, which could move that first error by 0.1 eV (6%) either way. Those are all in Si, SiGe, SiC or SiO₂, and no other material's, passivant's or step's energy was checked. r²SCAN's anharmonic X–H stretches were on average 2.6% from 12 measured ones, some of them on free surfaces. That failed our check, as it did no better between like cases than predicting no change. Against 10 measured levels of dangling bonds at Si and SiC under SiO₂, HSE06 was 0.58 eV off on average (28% of the gap). That failed our check, as it did no better between like cases than predicting no change. On Si its +1/0 levels were on average 0.31 eV too low (28%), and its 0/−1 levels 0.13 eV too high (12%). On SiC those of a C adatom over a second-layer C, which may not be the measured centre, were 2.01 eV too high (62%). Against 46 measured levels of main-group defects in bulk crystals, placed in the middle of such stacks' channels, HSE06 gave a value for 43, and was 0.13 eV off on average (7% of the gap). That missed our marks, but beat predicting no change between like cases. Against 24 measured levels of transition metals placed likewise, HSE06 was 0.18 eV off on average (13% of the gap). That passed our check. Against 9 measured levels in insulators, which are less surely assigned, HSE06 gave a value for 7, and was 0.54 eV off on average (8% of the insulator's calculated gap), mostly too low. That missed our marks, but beat predicting no change between like cases. Against 36 measured valence offsets at insulators, HSE06 was 0.73 eV off on average (36% of their size), mostly too low. That missed our marks, but beat predicting no change between like cases. HSE06's isotropic hyperfine couplings were a median of 22% from 9 measured ones. That missed our marks, but beat predicting no change between like cases. This stack's HSE06 barrier for holes from amorphous Si₃N₄ into amorphous SiO₂, as a mean over its interfaces, is 0.03 eV (1%) over one laboratory's measurement. At the nitride's K centre (a dangling bond on Si with three N behind it), HSE06 had the neutral's spin on that Si, as measured, at 6 of 6 sites, and the measured negative U at 2 of 6 sites (with no value at 1). The mean of its two levels was 1.22 eV too low (27% of the gap). This is no independent check. A 4×4 k-mesh moved r²SCAN's formation energies of seven defects by up to 0.03 eV (about 1%) in a stack on Si that is 12 Å wide, and a Si vacancy's by 0.18 eV (about 5%) in one of 11 Å. The search for forms had one round unless the method says two, and it can miss a lower one, above all in a glass. After one round, a harder search put some charge over 0.1 eV lower in r²SCAN in 18 of 70 random defects, by 0.55 eV on average (19% of those formation energies) and up to 1.3. After two, a third round did so in 8 of 50 others, by 0.47 eV on average (23% of those formation energies) and up to 1.0. A state with fewer than two unpaired electrons had our DFT code's light search for lower electronic states, and its standard one lowered none of 180 such states. In 139 defects, VASP's r²SCAN levels on the same structures differed by 0.02 eV on average (0.8% of the first layer's HSE06 gap). In 73 cases drawn at random, a wider search from another seed found a passivated form over 0.1 eV lower in r²SCAN for 21, by up to 3.44 eV (74% of its binding energy). In 69 cases, VASP's r²SCAN binding energy on the same structures differed by 0.03 eV on average (0.5%).", "notes": ["The passivated site is the clean stack's own, which was built round this H.", "In each charge the search preferred forms in which the passivant stays as a cap on that atom. One with other bonds can be lower.", "Where a charge has rebonded, that goes into its binding and reaction energies too.", "Bare: In HSE06's charge +1 every held start rebonded, so that the defect left the site at which it was made, or spread into the glass. A level to a charge that stayed includes that rearrangement, which needn't be undone when the carrier returns.", "Bare: In charge −1 the atoms ended in different forms in HSE06 and r²SCAN, so part of their difference is one of structure.", "Bare: A level within about 1 eV of an edge of amorphous Si₃N₄ may be that of a carrier which the glass traps by itself, beside the defect.", "Bare: At a level outside the gap of amorphous Si₃N₄, one of the two charges would in time give its carrier to those bands. It stays at the defect here, since this thin cell's gap is wider or its own atoms hold it.", "With the passivant: No other charge was run, as no form had an orbital at the defect that could take one in that range. This cell can't show a shallow level."], "conventions": "Edges, levels and orbitals count from each functional's own valence edge of amorphous Si₃N₄, where that layer comes nearest to the bare defect. A built-in field makes that edge vary with depth, which moves any energy that changes the charge. A binding energy is what it takes to remove the passivant, and a reaction energy is negative where passivation gives energy off. An energy at an edge or at mid-gap has the Fermi level there in amorphous Si₃N₄, and each defect in its lowest held charge. Atoms keep their numbers in the clean stack, added ones follow those, and z runs across the layers. Each near atom is at its periodic image nearest the defect, so a bond may cross the cell's edge. An IAO charge is an atom's charge in our DFT code's intrinsic atomic orbitals.", "band_edges_eV": {"HSE06": {"amorphous Si₃N₄": {"valence": 0.0, "conduction": 4.44}, "amorphous SiO₂": {"valence": -2.62, "conduction": 4.85}}, "HISS": {"amorphous Si₃N₄": {"valence": 0.0, "conduction": 5.27}, "amorphous SiO₂": {"valence": -2.86, "conduction": 5.69}}, "TASK": {"amorphous Si₃N₄": {"valence": 0.0, "conduction": 4.51}, "amorphous SiO₂": {"valence": -2.59, "conduction": 5.9}}, "r²SCAN": {"amorphous Si₃N₄": {"valence": 0.0, "conduction": 3.55}, "amorphous SiO₂": {"valence": -2.37, "conduction": 3.99}}}, "binding_energy_eV": {"against a free H atom": {"with both in charge 0": {"HSE06": 4.89, "HISS": 4.96, "r²SCAN": 4.8}, "at the valence edge": {"HSE06": 4.89, "HISS": 4.96, "r²SCAN": 4.8}, "at mid-gap": {"HSE06": 3.66, "HISS": 3.89, "r²SCAN": 3.51}, "at the conduction edge": {"HSE06": 1.44, "HISS": 1.26, "r²SCAN": 1.73}}}, "reaction_energy_at_mid-gap_eV": {"exchanging atoms with H₂ molecules": {"HSE06": -1.39, "HISS": -1.63, "r²SCAN": -1.17}}, "effect on the gap of amorphous Si₃N₄": {"bare, it has a deep level in the gap; with the passivant, it is neutral across the gap": ["HSE06", "HISS", "r²SCAN"]}, "lowest_held_charges_as_the_Fermi_level_rises_through_that_gap": {"bare": {"HSE06": ["0", "−1"], "HISS": ["0", "−1"], "TASK": ["0", "−1"], "r²SCAN": ["0", "−1"]}, "passivated": {"HSE06": ["0"], "HISS": ["0"], "r²SCAN": ["0"]}}, "charge_transition_levels_eV": {"bare": {"+1/0": {"HSE06": -0.36, "HISS": -0.03, "TASK": -1.32, "r²SCAN": -1.16}, "0/−1": {"HSE06": 0.99, "HISS": 1.58, "TASK": 0.5, "r²SCAN": 0.48}}, "passivated": "No deep level was found."}, "agreement_of_the_functionals": {"spread_of_the_binding_energy_at_mid-gap": "0.38 eV, or 10% of HSE06's binding energy", "all_give_the_reaction_with_the_elements_one_sign": true, "all_give_one_effect_on_the_gap": true}, "bare_at_mid-gap_in_HSE06": [{"charge": "−1", "net_spin_moment_mu_B": 0, "atoms": [{"atom": "N92", "bonds_angstrom": {"Si123": 1.664, "Si144": 1.709, "Si165": 1.898}, "bond_angles_degrees": [90.7, 107.4, 115.0], "iao_charge": -1.12, "iao_charge_in_the_clean_stack": -1.03}], "new_bonds_angstrom": {"N92–Si165": 1.9}, "largest_move_of_a_host_atom_angstrom": {"within 5 Å": 0.63, "beyond": 0.19}, "localised_orbitals": [{"eV": 0.35, "spin": "both", "filling": 1.0, "share_on_the_near_atoms": 0.9, "largest_shares": {"N35": 0.42, "N92": 0.34}}], "included_correction_for_periodic_images_eV": 0.16}], "passivated_in_HSE06": [{"charge": "0", "net_spin_moment_mu_B": 0, "atoms": [{"atom": "N92", "bonds_angstrom": {"H93": 1.013, "Si144": 1.704, "Si123": 1.719}, "bond_angles_degrees": [107.5, 110.9, 119.8], "iao_charge": -1.03, "iao_charge_in_the_clean_stack": -1.03}, {"atom": "H93", "bonds_angstrom": {"N92": 1.013}, "iao_charge": 0.33, "iao_charge_in_the_clean_stack": 0.33}], "distances_across_the_defect_angstrom": {"N92–H93": 1.01}, "largest_move_of_a_host_atom_angstrom": {"within 5 Å": 0.0, "beyond": 0.01}, "included_correction_for_periodic_images_eV": 0.0, "near_atoms_angstrom": {"H93": [0.26, 0.41, 0.15], "N92": [-0.26, -0.41, -0.15], "Si123": [-0.63, -1.42, 1.2], "Si144": [-1.7, -0.2, -1.04], "O228": [-1.55, 0.83, -2.24], "N44": [-1.99, -0.68, 2.03], "N8": [0.4, -1.34, 2.56], "N80": [-0.52, 2.88, 0.49], "H81": [0.08, 2.96, -0.33], "O221": [-2.98, 0.32, -0.19], "N35": [-1.98, -1.88, -1.37], "O217": [0.76, -2.83, -0.88], "Si165": [-0.56, -2.76, -1.86], "N11": [-0.78, -3.23, 1.21], "H95": [2.99, -0.21, 2.09], "Si148": [-3.47, -0.48, 1.16], "Si189": [0.32, 3.09, 2.0], "O248": [0.02, -2.09, -3.2], "N56": [1.96, 2.69, 1.92]}}], "hydrogen's_vibrations_in_r²SCAN": {"charge": "0", "stretches_with_only_that_bond's_atoms_moving_per_cm": [{"bond": "N92–H93", "length_angstrom": 1.016, "with_H": {"harmonic": 3513, "anharmonic_fundamental": 3368}, "with_D": {"harmonic": 2567, "anharmonic_fundamental": 2489}}], "harmonic_modes_of_its_H_with_all_other_atoms_held_per_cm": [473, 1037, 3399], "their_zero_point_energy_eV": {"H": 0.304, "D": 0.215}}, "run_times": ["r²SCAN relaxation in our DFT code, 16 runs (263 to 264 atoms): 46 to 1,204 s each on 16 vCPUs (AMD EPYC, Intel Xeon).", "search of the defect's forms with the learned potential PET-MAD, 2 runs (263 to 264 atoms): 207 to 228 s each on 16 vCPUs (AMD EPYC).", "r²SCAN single point with a search for lower states in our DFT code, 7 runs (263 to 264 atoms): 84 to 668 s each on 16 vCPUs (AMD EPYC, Intel Xeon, Intel Xeon 6975P-C).", "r²SCAN rough single points on the proposed forms in our DFT code, 4 runs (263 to 264 atoms): 25 to 132 s each on 16 vCPUs (AMD EPYC, Intel Xeon 6975P-C).", "HSE06 relaxation in our DFT code (264 atoms): 16 s on one H200.", "HSE06 single point with a search for lower states in our DFT code (264 atoms): 33 s on one H100.", "HSE06 relaxation in our DFT code, 5 runs (263 to 264 atoms): 207 to 1,062 s each on 16 vCPUs (AMD EPYC, AMD EPYC 9R45, Intel Xeon, Intel Xeon 6975P-C).", "HSE06 single point with a search for lower states in our DFT code, 4 runs (263 to 264 atoms): 514 to 1,776 s each on 32 vCPUs (AMD EPYC, AMD EPYC 9755, Intel Xeon).", "HISS single point with a search for lower states in our DFT code, 4 runs (263 to 264 atoms): 544 to 756 s each on 32 vCPUs (AMD EPYC, Intel Xeon).", "HISS single point with a search for lower states in our DFT code (264 atoms): 40 s on one H200.", "TASK single point with a search for lower states in our DFT code, 4 runs (263 to 264 atoms): 91 to 221 s each on 16 vCPUs (AMD EPYC, Intel Xeon 6975P-C).", "relaxations with a learned potential, and not DFT (264 atoms): 9 s on one shared H100.", "r²SCAN displacements of hydrogen in our DFT code (264 atoms): 626 s on 16 vCPUs (Intel Xeon)."]}